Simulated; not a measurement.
{"formula": "MnGa2O4", "space_group": "C2/m", "property": "refractive index and optical absorption", "method": {"name": "r²SCAN+U by independent particles, moved to HSE06's gap, without excitons, local fields, phonons or spin–orbit coupling", "program": "dft", "known_error": "We have no test on magnets, and in our tests on 54 other crystals with direct gaps over 1.2 eV, it missed the refractive index measured below the gap by 3% on average."}, "notes": ["In a magnet one shift for all transitions is crude, and those within an ion's own shell, which colour many such crystals, are missing.", "The onsets share the error of HSE06's gap. In our tests on eight chalcogenides of divalent manganese, HSE06 missed the measured gap by 0.3 eV on average, and was about 1 eV too narrow in the one oxide.", "The remaining notes are on the crystal's structure and ground state.", "In our tests on oxides of divalent Mn or Ni, the gap in r²SCAN with a U was mostly too narrow, by up to 1.8 eV.", "r²SCAN+U can choose the wrong magnetic order, or give one to a crystal that really has none."], "structure": {"cell": {"a": 11.183, "b": 2.985, "c": 5.005, "beta": 115.3}, "sites": [["Mn", "2a", 0, 0, 0], ["Ga", "4i", 0.2809, 0, 0.286], ["O", "4i", 0.1422, 0, 0.4578], ["O", "4i", 0.3522, 0, 0.0039]], "relaxed_in": "r²SCAN+U (U = 1.7 eV on Mn)", "starting_structure": "a calculated one from the Alexandria database"}, "values": {"refractive_index_at_long_wavelengths": 1.92, "electronic_permittivity": 3.68, "refractive_index_at_589_nm": 1.95, "refractive_index_at_589_nm_by_polarisation": {"at 57° from a": 1.94, "at 32° from c": 1.95, "along b": 1.97}, "birefringence_at_long_wavelengths": 0.023, "birefringence_at_589_nm": 0.023, "abbe_number": 37, "onset_of_direct_absorption_at_1_per_μm_eV": 3.99, "onset_above_band_gap_eV": 0.93, "onset_of_direct_absorption_at_10_per_μm_eV": 5.29, "direct_absorption_at_589_nm_per_μm": 0, "efficiency_of_an_ideal_solar_cell_0.5_μm_thick_by_direct_absorption_percent": 0.4}, "ground_state": {"method": "r²SCAN+U", "program": "dft", "energy_above_hull_meV_per_atom": 97, "magnetic_order": "antiferromagnetic"}, "notes_on_the_results": {"notes": ["Every transition is moved up by 0.97 eV, which makes the least direct gap 3.22 eV, as in HSE06. The band gap in HSE06 is 3.06 eV, and without phonons nothing is absorbed between the two.", "The transition across r²SCAN+U's least direct gap is forbidden or nearly so: its Kane energy 2|p|²/m is under 0.01 eV. The first transition at that point whose mean Kane energy is 1 eV or more lies 1.86 eV higher.", "Direct absorption that is under 1 per μm, but can still matter in a thick piece, begins at the least direct gap of 3.22 eV.", "Some polarisation reaches 1 per μm at 3.92 eV, and at 4.17 eV all of them do, a spread of 0.26 eV. The first polarisation lies at 24° from b and the last at 23° from c, 87° apart.", "Sunlight (AM1.5G) offers 1.6 mA/cm² above the band gap of 3.06 eV, of which a film 500 nm thick on a mirror, with no reflection at its front, absorbs 0.2 by direct transitions. With only the radiative loss of a perfect absorber with that gap, a film's efficiency would be 0.4%.", "The remaining notes are on the crystal's structure and ground state.", "The crystal lies 97 meV per atom above another structure of this formula, one built by analogy with a form of CoGa₂O₄, in space group Fd-3m."]}, "run_times": {"this_property": ["HSE06 single point with band energies (14 atoms, 48 k-points, bands at 7 k-points, spin-polarised): 26 s on 16 vCPUs (Intel Xeon).", "r²SCAN+U single point with independent-particle optics (14 atoms, 280 k-points, 140-point k-mesh for the optics, 112 bands, k·p interpolation between the k-points, spin-polarised): 81 s on 16 vCPUs (Intel Xeon).", "r²SCAN+U single point with independent-particle optics (14 atoms, 280 k-points, 1 k-point for the optics, 30 empty bands, spin-polarised): 80 s on 16 vCPUs (Intel Xeon).", "Together these used 50 vCPU-minutes."]}}